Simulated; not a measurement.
{"material": "amorphous Ge₄₈Se₅₂", "nominal_atomic_percent": {"Ge": 48.0, "Se": 52.0}, "how_its_cells_were_made": "A learned potential (a NEP) cooled 6 melts of about 100 atoms (starting temperature 1200 K) at 0.7 K/ps, under 0.3 GPa, and another, PET-MAD, annealed them. VASP, in r²SCAN+rVV10 without spin, then relaxed each glass's atoms and volume at 0 K. The melts were cooled under a load, which was chosen to bring six trial glasses near their measured densities. So fast a quench leaves more disorder than a real glass has, and the composition may really crystallise or unmix.", "cell": "Number 1 of 6. One cell's values scatter about the glass's.", "atoms_in_the_cell": {"Ge": 48, "Se": 52}, "structure": {"method": "A learned potential's quench, last relaxed in r²SCAN+rVV10 by our DFT code.", "cubic_cell_side_angstrom": 13.859, "positions_angstrom": {"Ge": [[11.69, 10.5, 0.63], [3.12, 9.42, 3.5], [13.31, 5.18, 8.04], [13.12, 9.51, 2.4], [9.22, 3.28, 3.34], [5.86, 2.15, 6.58], [1.65, 3.39, 0.98], [10.01, 5.82, 8.2], [5.7, 4.27, 7.91], [11.93, 5.44, 4.54], [12.89, 0.47, 0.73], [3.15, 12.66, 9.41], [4.62, 10.56, 11.94], [9.05, 9.37, 10.62], [4.18, 5.96, 1.55], [9.22, 9.87, 1.23], [9.93, 3.53, 7.02], [13.61, 5.03, 1.45], [4.12, 8.98, 7.02], [7.89, 7.14, 7.96], [8.18, 2.05, 10.46], [5.91, 11.15, 4.94], [9.45, 1.42, 13.85], [11.85, 8.22, 9.64], [6.82, 6.53, 11.66], [2.41, 11.92, 5.91], [11.07, 13.58, 8.07], [2.57, 13.75, 13.41], [13.47, 7.48, 12.58], [6.23, 8.81, 12.9], [8.28, 0.28, 5.62], [7.59, 4.6, 1.85], [12.74, 12.73, 3.94], [6.47, 3.35, 13.86], [11.52, 0.45, 11.05], [1.85, 6.0, 7.16], [2.33, 2.79, 7.0], [4.52, 3.78, 12.28], [4.88, 0.34, 12.48], [0.6, 7.33, 2.06], [12.41, 4.34, 10.36], [7.72, 7.87, 2.59], [5.91, 11.71, 1.32], [10.96, 11.26, 4.84], [1.17, 10.95, 11.83], [8.85, 10.95, 7.26], [8.35, 11.82, 4.81], [13.54, 0.04, 7.46]], "Se": [[1.47, 13.39, 11.19], [0.18, 0.47, 5.15], [0.27, 7.37, 10.34], [10.56, 6.12, 10.54], [9.41, 5.23, 4.83], [0.8, 1.87, 8.57], [8.28, 11.99, 2.21], [8.65, 6.47, 0.81], [11.29, 13.85, 2.39], [0.98, 11.9, 8.02], [6.08, 6.2, 6.65], [11.44, 9.05, 4.05], [3.66, 3.59, 2.18], [2.57, 6.91, 3.4], [11.33, 11.07, 7.2], [0.63, 11.43, 2.94], [3.77, 1.14, 6.08], [3.11, 10.14, 10.1], [4.9, 11.47, 7.1], [4.38, 5.99, 11.48], [1.81, 4.32, 5.32], [12.31, 5.6, 13.44], [9.34, 13.68, 12.0], [6.42, 0.99, 0.43], [6.77, 8.31, 9.8], [12.98, 12.27, 13.34], [12.35, 3.67, 6.32], [0.91, 1.31, 1.95], [11.96, 7.17, 7.32], [6.02, 5.78, 3.26], [11.64, 9.05, 12.59], [12.05, 2.08, 13.06], [8.11, 10.4, 12.83], [5.3, 8.83, 4.68], [5.06, 1.99, 10.72], [12.07, 3.75, 2.7], [5.67, 9.09, 1.39], [5.76, 12.48, 11.08], [8.58, 3.49, 12.55], [7.35, 4.42, 9.55], [7.17, 0.51, 7.73], [10.57, 0.78, 5.82], [3.33, 4.26, 8.66], [8.48, 11.49, 9.51], [3.02, 11.23, 13.65], [1.58, 7.89, 13.79], [7.08, 2.04, 4.44], [10.7, 2.53, 9.62], [8.36, 8.81, 6.33], [4.67, 12.39, 3.37], [1.92, 9.46, 5.76], [2.19, 3.1, 12.53]]}}, "density": {"method": "The volume that VASP's r²SCAN+rVV10 gave after the learned potential's quench.", "known_error": "It was about 4% under the measured density in 32 chalcogenide glasses and films.", "g_per_cm3": 4.74}, "thermal_conductivity": {"method": "Calculated by the harmonic theory of Allen and Feldman, in r²SCAN+rVV10 without spin, by our plane-wave PAW DFT code. That relaxed the cell's atoms again at its volume, to 0.003 eV/Å, and found its force constants by perturbation theory, at 300 eV and Γ. They were interpolated to 4×4×4 wavevectors, with the long-ranged forces of the Born charges. A mode's diffusivity sums its couplings to the others by the heat flux, and we gave that sum's delta function a Gaussian's standard deviation of 0.41 meV, which is four spacings of the lower half of the modes. The modes have Bose–Einstein statistics, and the structure is frozen at every temperature. Anharmonicity, the long free paths of sound waves, any electrons' heat and a film's interfaces are left out.", "known_error": "It usually reads low, and it failed its check on changes. For about 35 chalcogenide glasses and films at room temperature, it gave a median of about 0.75 of the measured value, and 0.6 to 1.15 for eight in ten. Most bulk selenides read about 0.7, as did Ge₂Sb₂Te₅, the best-measured film, while one laboratory's films and two Te-rich glasses mostly read high. It followed the changes among bulk Ge–Ga–Se glasses, but among like tellurides it did worse than assuming none. Other temperatures are unchecked, and many such glasses soften or crystallise below 600 K.", "at_300_k_w_per_m_k": 0.201, "along_x_y_and_z_at_300_k_w_per_m_k": [0.2, 0.205, 0.197], "by_temperature_w_per_m_k": {"100 K": 0.177, "150 K": 0.191, "200 K": 0.196, "250 K": 0.199, "300 K": 0.201, "400 K": 0.203, "500 K": 0.203, "600 K": 0.204}}, "dielectric_response": {"method": "Perturbation theory in r²SCAN+rVV10 by our DFT code, on one shifted k-point, with the ions' part from the harmonic modes at Γ. One soft mode can dominate that part in a cell.", "known_error": "These weren't checked against measurements, and defect levels in a quenched cell's gap can inflate them. In 99 chalcogenide cells the electronic constant was a median 6% above that of a method in VASP, and the static one 9%. In this cell, the program warned that the k-points may be too few for this response.", "electronic_dielectric_constant": 10.9, "static_dielectric_constant": 19.2, "mean_born_charges_e": {"Ge": 2.09, "Se": -1.92}}, "run_times": ["r²SCAN+rVV10 relaxation, perturbation theory with a field and Allen–Feldman sums in our DFT code (100 atoms): 1,015 s on 16 vCPUs (AMD EPYC)."]}